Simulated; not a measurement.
{"formula": "Ca4RhN", "space_group": "C2/c", "property": "plasma frequency and Fermi velocity", "method": {"name": "r²SCAN", "program": "The DFT code and BoltzTraP2 26.3.1", "known_error": "In our tests on 28 metals, its plasma frequencies missed the measured ones by 13% in the median and were mostly too high, most of all in the magnets Fe and FeSn, at 1.7 and 2.6 times the measured."}, "notes": ["BoltzTraP2 interpolated the bands from 1568 irreducible k-points. The sums over the Fermi surface are at 300 K, without spin–orbit coupling. The plasma frequency is Drude's, unscreened. All electrons are taken to have one mean free path λ, which isn't calculated. Correlations that make electrons heavier are left out."], "structure": {"cell": {"a": 8.322, "b": 13.917, "c": 6.259, "beta": 126.74}, "sites": [["Ca", "8f", 0.1451, 0.1966, 0.1502], ["Ca", "8f", 0.2404, 0.035, 0.7155], ["Rh", "4e", 0, 0.6365, 0.25], ["N", "4e", 0, 0.0721, 0.25]], "relaxed_in": "r²SCAN", "starting_structure": "a calculated one from the Alexandria database"}, "values": {"plasma_frequency_eV": 2.46, "rms_fermi_velocity_1e5_m_per_s": 3.66, "resistivity_times_mean_free_path_1e-16_ohm_m2": 31.5, "lowest_plasma_frequency_eV": 1.89, "highest_plasma_frequency_eV": 3.02, "resistivity_times_mean_free_path_along_best_axis_1e-16_ohm_m2": 21.9, "resistivity_times_mean_free_path_along_worst_axis_1e-16_ohm_m2": 48.0}, "ground_state": {"method": "r²SCAN", "program": "dft", "energy_above_hull_meV_per_atom": 102, "magnetic_order": "none"}, "notes_on_the_results": {"notes": ["The plasma frequency is 3.02 eV at 8° from c, 2.34 at 8° from the normal to the bc plane and 1.89 along b, with a root mean square of 2.46. On their own k-mesh, these sums have 0.42 states per eV and atom at the Fermi level.", "The resistivity times λ is 21.9 × 10⁻¹⁶ Ω m² at 9° from c, 34.7 at 9° from the normal to the bc plane and 48.0 along b, with a harmonic mean of 31.5."]}, "run_times": {"this_property": ["r²SCAN single point with band energies, 7 runs (12 atoms, 175 k-points): from 15 s (bands at 88 k-points) to 45 s (bands at 1,568 k-points) on 16 vCPUs (AMD EPYC), summing to 2.8 min.", "BoltzTraP2, band interpolation and Boltzmann transport, 4 runs (12 atoms, 4 bands): from 2 s (88 irreducible k-points) to 10 s (1,568 irreducible k-points) on 4 vCPUs (AMD EPYC), summing to 18 s.", "Together these used 46 vCPU-minutes."]}}